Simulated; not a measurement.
{"material": "amorphous Mg₀.₈Si₀.₂O₀.₈₇N₀.₂₂ on 4H-SiC", "family": "amorphous insulators on GaN and silicon carbide", "design": {"channel": "4H-SiC", "host": "Mg", "guest": "Si", "share": 0.2, "nitrogen": 0.2}, "what": "one periodic stack of amorphous Mg₀.₈Si₀.₂O₀.₈₇N₀.₂₂ and 4H-SiC(0001), with two interfaces", "formula": "Mg48C120H24N16O60Si132", "method": "Quenched from the melt with the learned potential PET-MAD, and partly relaxed in r²SCAN with the channel's inner planes held. The barriers use this stack's line-up, HSE06 edges for the channel, and dielectric-dependent PBE0 edges for the vibrating glass. The channel is two mirrored halves, whose backs are capped with hydrogen and face each other across a gap.", "check_against_measurements": {"summary": "Barriers for holes were compared with 18 photoemission values from three groups, mostly of simple oxides on GaN. A change of insulator within one group's values was 0.63 eV off, against 1.03 eV for predicting no change, but among the metal oxides alone it was hardly better than predicting no change. Barriers for electrons failed the same check (1.6 eV off, no better than no change), and oxynitrides, the interface's own dipole and the other properties are unchecked.", "properties": {"barrier for holes": {"bar": "missed, with an error in a change of 0.63 eV, where 0.5 was allowed and predicting no change gives 1.03", "least_change_taken_as_resolved": "0.65 eV"}}, "failed": {"barrier for electrons": "an error in a change of 1.63 eV, against a bar of 0.50 and 1.60 for predicting no change"}}, "known_limit": "Against 12 measured cases on GaN and SiC, ten of this method's conduction edges were within about 0.8 eV, as often high as low. MgO's was about 3 eV too low, and that of an oxide of Al and Ti 1.5 eV too high. So a change in the barrier for electrons between insulators was no better than predicting none.", "caveats": ["By our own rule, a cell is partly crystallised if its cations' strongest Bragg peak is over half a perfect crystal's. Glassy ones have 0.15 to 0.4 of it, and some lie between.", "The hybrid's gaps of these glasses can miss those of real films by about 2 eV either way. Silica's is 9.9 eV against a measured 8.9 (Afanas'ev and Stesmans, 2000), and MgO's barriers on GaN are 2.3 eV for holes and 0.1 for electrons, against a measured 1.2 and 2.8 (Supardan and colleagues, 2019)."], "why_null": "On GaN, this method put the conduction edge about 3 eV too low for MgO, and 1.5 eV too high for an oxide of Al and Ti, so it gives no barrier for electrons for insulators like those.", "quench_ps": 13.8, "partly_crystallised": false, "strongest_bragg_peak_of_the_cations": 0.292, "barriers_ev": {"electrons": null, "holes": 1.352}, "r2scan_gap_at_one_k_point_ev": 1.232, "largest_force_left_ev_angstrom": 0.12, "structure_from_learned_potential": {"lattice_angstrom": [[9.228, 5.328, 0.0], [-9.228, 5.328, 0.0], [0.0, 0.0, 46.7]], "sites_fractional": [["Si", 0.0011, 0.4982, 0.5873], ["Si", 0.1672, 0.834, 0.5876], ["Si", 0.9989, 0.0005, 0.5878], ["Si", 0.1691, 0.3369, 0.5884], ["Si", 0.3311, 0.6657, 0.5867], ["Si", 0.3339, 0.1672, 0.5865], ["Si", 0.4973, 0.4939, 0.5882], ["Si", 0.6702, 0.8377, 0.5861], ["Si", 0.4979, 0.0006, 0.5866], ["Si", 0.6639, 0.3312, 0.587], ["Si", 0.8356, 0.6719, 0.5863], ["Si", 0.8314, 0.1674, 0.5891], ["C", 0.1658, 0.6665, 0.5732], ["C", 0.3319, 0.9985, 0.573], ["C", 0.1664, 0.1685, 0.5743], ["C", 0.3332, 0.5004, 0.5735], ["C", 0.4992, 0.8339, 0.5736], ["C", 0.5004, 0.3325, 0.5724], ["C", 0.6656, 0.6665, 0.5735], ["C", 0.8348, 0.0027, 0.573], ["C", 0.6649, 0.1661, 0.5733], ["C", 0.8332, 0.5003, 0.5742], ["C", 0.0025, 0.8364, 0.5732], ["C", 0.0008, 0.3328, 0.5739], ["Si", 0.1664, 0.6664, 0.5331], ["Si", 0.3331, 0.0002, 0.5329], ["Si", 0.1668, 0.1672, 0.5335], ["Si", 0.333, 0.4998, 0.5333], ["Si", 0.4998, 0.8335, 0.5331], ["Si", 0.4998, 0.3329, 0.5328], ["Si", 0.6662, 0.6664, 0.5333], ["Si", 0.8338, 0.0008, 0.5332], ["Si", 0.6664, 0.1665, 0.5332], ["Si", 0.8331, 0.4998, 0.5334], ["Si", 0.0005, 0.8341, 0.5331], ["Si", 0.0003, 0.333, 0.5336], ["C", 0.1667, 0.5, 0.5195], ["C", 0.3333, 0.8333, 0.5195], ["C", 0.1667, 1.0, 0.5195], ["C", 0.3333, 0.3333, 0.5195], ["C", 0.5, 0.6667, 0.5195], ["C", 0.5, 0.1667, 0.5195], ["C", 0.6667, 0.5, 0.5195], ["C", 0.8333, 0.8333, 0.5195], ["C", 0.6667, 1.0, 0.5195], ["C", 0.8333, 0.3333, 0.5195], ["C", 0.0, 0.6667, 0.5195], ["C", 0.0, 0.1667, 0.5195], ["Si", 0.1667, 0.5, 0.479], ["Si", 0.3333, 0.8333, 0.479], ["Si", 0.1667, 1.0, 0.479], ["Si", 0.3333, 0.3333, 0.479], ["Si", 0.5, 0.6667, 0.479], ["Si", 0.5, 0.1667, 0.479], ["Si", 0.6667, 0.5, 0.479], ["Si", 0.8333, 0.8333, 0.479], ["Si", 0.6667, 1.0, 0.479], ["Si", 0.8333, 0.3333, 0.479], ["Si", 0.0, 0.6667, 0.479], ["Si", 0.0, 0.1667, 0.479], ["C", 0.1667, 0.6667, 0.4655], ["C", 0.3333, 0.0, 0.4655], ["C", 0.1667, 0.1667, 0.4655], ["C", 0.3333, 0.5, 0.4655], ["C", 0.5, 0.8333, 0.4655], ["C", 0.5, 0.3333, 0.4655], ["C", 0.6667, 0.6667, 0.4655], ["C", 0.8333, 0.0, 0.4655], ["C", 0.6667, 0.1667, 0.4655], ["C", 0.8333, 0.5, 0.4655], ["C", 0.0, 0.8333, 0.4655], ["C", 0.0, 0.3333, 0.4655], ["Si", 0.1667, 0.6667, 0.4251], ["Si", 0.3333, 0.0, 0.4251], ["Si", 0.1667, 0.1667, 0.4251], ["Si", 0.3333, 0.5, 0.4251], ["Si", 0.5, 0.8333, 0.4251], ["Si", 0.5, 0.3333, 0.4251], ["Si", 0.6667, 0.6667, 0.4251], ["Si", 0.8333, 0.0, 0.4251], ["Si", 0.6667, 0.1667, 0.4251], ["Si", 0.8333, 0.5, 0.4251], ["Si", 0.0, 0.8333, 0.4251], ["Si", 0.0, 0.3333, 0.4251], ["C", 1.0, 0.5, 0.4117], ["C", 0.1667, 0.8333, 0.4117], ["C", 0.0, 0.0, 0.4117], ["C", 0.1667, 0.3333, 0.4117], ["C", 0.3333, 0.6667, 0.4117], ["C", 0.3333, 0.1667, 0.4117], ["C", 0.5, 0.5, 0.4117], ["C", 0.6667, 0.8333, 0.4117], ["C", 0.5, 1.0, 0.4117], ["C", 0.6667, 0.3333, 0.4117], ["C", 0.8333, 0.6667, 0.4117], ["C", 0.8333, 0.1667, 0.4117], ["Si", 1.0, 0.5, 0.3712], ["Si", 0.1667, 0.8333, 0.3712], ["Si", 0.0, 0.0, 0.3712], ["Si", 0.1667, 0.3333, 0.3712], ["Si", 0.3333, 0.6667, 0.3712], ["Si", 0.3333, 0.1667, 0.3712], ["Si", 0.5, 0.5, 0.3712], ["Si", 0.6667, 0.8333, 0.3712], ["Si", 0.5, 1.0, 0.3712], ["Si", 0.6667, 0.3333, 0.3712], ["Si", 0.8333, 0.6667, 0.3712], ["Si", 0.8333, 0.1667, 0.3712], ["C", 0.1667, 0.6667, 0.3576], ["C", 0.3333, 0.0, 0.3576], ["C", 0.1667, 0.1667, 0.3576], ["C", 0.3333, 0.5, 0.3576], ["C", 0.5, 0.8333, 0.3576], ["C", 0.5, 0.3333, 0.3576], ["C", 0.6667, 0.6667, 0.3576], ["C", 0.8333, 0.0, 0.3576], ["C", 0.6667, 0.1667, 0.3576], ["C", 0.8333, 0.5, 0.3576], ["C", 0.0, 0.8333, 0.3576], ["C", 0.0, 0.3333, 0.3576], ["H", 0.1667, 0.6667, 0.3347], ["H", 0.3333, 0.0, 0.3347], ["H", 0.1667, 0.1667, 0.3347], ["H", 0.3333, 0.5, 0.3347], ["H", 0.5, 0.8333, 0.3347], ["H", 0.5, 0.3333, 0.3347], ["H", 0.6667, 0.6667, 0.3347], ["H", 0.8333, 0.0, 0.3347], ["H", 0.6667, 0.1667, 0.3347], ["H", 0.8333, 0.5, 0.3347], ["H", 0.0, 0.8333, 0.3347], ["H", 0.0, 0.3333, 0.3347], ["Si", 0.9978, 0.5033, 0.9997], ["Si", 0.1675, 0.8397, 0.9999], ["Si", 0.9981, 0.0084, 0.0004], ["Si", 0.1646, 0.3373, 0.9984], ["Si", 0.3317, 0.6707, 0.9978], ["Si", 0.3358, 0.1712, 0.0006], ["Si", 0.5013, 0.5053, 0.0018], ["Si", 0.6654, 0.8398, 0.9995], ["Si", 0.496, 0.0006, 0.9977], ["Si", 0.6666, 0.3416, 0.9988], ["Si", 0.8346, 0.6803, 0.9984], ["Si", 0.8281, 0.1703, 0.9985], ["C", 0.1669, 0.6701, 0.0132], ["C", 0.334, 0.004, 0.0137], ["C", 0.1686, 0.1733, 0.0131], ["C", 0.332, 0.5043, 0.0123], ["C", 0.4967, 0.8358, 0.0124], ["C", 0.5007, 0.3382, 0.0141], ["C", 0.6673, 0.6726, 0.0139], ["C", 0.8306, 0.0053, 0.0143], ["C", 0.6614, 0.1707, 0.0123], ["C", 0.8324, 0.5083, 0.0123], ["C", 0.0007, 0.8401, 0.0136], ["C", 0.999, 0.3366, 0.0129], ["Si", 0.1671, 0.6672, 0.0534], ["Si", 0.3337, 0.0005, 0.0537], ["Si", 0.1666, 0.1677, 0.0536], ["Si", 0.333, 0.5009, 0.0534], ["Si", 0.4993, 0.8341, 0.0531], ["Si", 0.5004, 0.3341, 0.0542], ["Si", 0.6671, 0.6675, 0.054], ["Si", 0.8327, 0.001, 0.0538], ["Si", 0.6654, 0.167, 0.053], ["Si", 0.8332, 0.5017, 0.0532], ["Si", 0.9998, 0.834, 0.0536], ["Si", 0.9998, 0.3335, 0.0533], ["C", 0.1667, 0.5, 0.0673], ["C", 0.3333, 0.8333, 0.0673], ["C", 0.1667, 1.0, 0.0673], ["C", 0.3333, 0.3333, 0.0673], ["C", 0.5, 0.6667, 0.0673], ["C", 0.5, 0.1667, 0.0673], ["C", 0.6667, 0.5, 0.0673], ["C", 0.8333, 0.8333, 0.0673], ["C", 0.6667, 1.0, 0.0673], ["C", 0.8333, 0.3333, 0.0673], ["C", 0.0, 0.6667, 0.0673], ["C", 0.0, 0.1667, 0.0673], ["Si", 0.1667, 0.5, 0.1078], ["Si", 0.3333, 0.8333, 0.1078], ["Si", 0.1667, 1.0, 0.1078], ["Si", 0.3333, 0.3333, 0.1078], ["Si", 0.5, 0.6667, 0.1078], ["Si", 0.5, 0.1667, 0.1078], ["Si", 0.6667, 0.5, 0.1078], ["Si", 0.8333, 0.8333, 0.1078], ["Si", 0.6667, 1.0, 0.1078], ["Si", 0.8333, 0.3333, 0.1078], ["Si", 0.0, 0.6667, 0.1078], ["Si", 0.0, 0.1667, 0.1078], ["C", 0.1667, 0.6667, 0.1213], ["C", 0.3333, 0.0, 0.1213], ["C", 0.1667, 0.1667, 0.1213], ["C", 0.3333, 0.5, 0.1213], ["C", 0.5, 0.8333, 0.1213], ["C", 0.5, 0.3333, 0.1213], ["C", 0.6667, 0.6667, 0.1213], ["C", 0.8333, 0.0, 0.1213], ["C", 0.6667, 0.1667, 0.1213], ["C", 0.8333, 0.5, 0.1213], ["C", 0.0, 0.8333, 0.1213], ["C", 0.0, 0.3333, 0.1213], ["Si", 0.1667, 0.6667, 0.1618], ["Si", 0.3333, 0.0, 0.1618], ["Si", 0.1667, 0.1667, 0.1618], ["Si", 0.3333, 0.5, 0.1618], ["Si", 0.5, 0.8333, 0.1618], ["Si", 0.5, 0.3333, 0.1618], ["Si", 0.6667, 0.6667, 0.1618], ["Si", 0.8333, 0.0, 0.1618], ["Si", 0.6667, 0.1667, 0.1618], ["Si", 0.8333, 0.5, 0.1618], ["Si", 0.0, 0.8333, 0.1618], ["Si", 0.0, 0.3333, 0.1618], ["C", 1.0, 0.5, 0.1751], ["C", 0.1667, 0.8333, 0.1751], ["C", 0.0, 0.0, 0.1751], ["C", 0.1667, 0.3333, 0.1751], ["C", 0.3333, 0.6667, 0.1751], ["C", 0.3333, 0.1667, 0.1751], ["C", 0.5, 0.5, 0.1751], ["C", 0.6667, 0.8333, 0.1751], ["C", 0.5, 1.0, 0.1751], ["C", 0.6667, 0.3333, 0.1751], ["C", 0.8333, 0.6667, 0.1751], ["C", 0.8333, 0.1667, 0.1751], ["Si", 1.0, 0.5, 0.2157], ["Si", 0.1667, 0.8333, 0.2157], ["Si", 0.0, 0.0, 0.2157], ["Si", 0.1667, 0.3333, 0.2157], ["Si", 0.3333, 0.6667, 0.2157], ["Si", 0.3333, 0.1667, 0.2157], ["Si", 0.5, 0.5, 0.2157], ["Si", 0.6667, 0.8333, 0.2157], ["Si", 0.5, 1.0, 0.2157], ["Si", 0.6667, 0.3333, 0.2157], ["Si", 0.8333, 0.6667, 0.2157], ["Si", 0.8333, 0.1667, 0.2157], ["C", 0.1667, 0.6667, 0.2292], ["C", 0.3333, 0.0, 0.2292], ["C", 0.1667, 0.1667, 0.2292], ["C", 0.3333, 0.5, 0.2292], ["C", 0.5, 0.8333, 0.2292], ["C", 0.5, 0.3333, 0.2292], ["C", 0.6667, 0.6667, 0.2292], ["C", 0.8333, 0.0, 0.2292], ["C", 0.6667, 0.1667, 0.2292], ["C", 0.8333, 0.5, 0.2292], ["C", 0.0, 0.8333, 0.2292], ["C", 0.0, 0.3333, 0.2292], ["H", 0.1667, 0.6667, 0.2521], ["H", 0.3333, 0.0, 0.2521], ["H", 0.1667, 0.1667, 0.2521], ["H", 0.3333, 0.5, 0.2521], ["H", 0.5, 0.8333, 0.2521], ["H", 0.5, 0.3333, 0.2521], ["H", 0.6667, 0.6667, 0.2521], ["H", 0.8333, 0.0, 0.2521], ["H", 0.6667, 0.1667, 0.2521], ["H", 0.8333, 0.5, 0.2521], ["H", 0.0, 0.8333, 0.2521], ["H", 0.0, 0.3333, 0.2521], ["Mg", 0.9356, 0.3367, 0.7301], ["Mg", 0.994, 0.1673, 0.6423], ["N", 0.0551, 0.4356, 0.829], ["Si", 0.5581, 0.712, 0.6877], ["O", 0.6078, 0.3303, 0.7093], ["O", 0.4075, 0.3159, 0.7448], ["Mg", 0.6524, 0.0059, 0.6448], ["Mg", 0.7978, 0.0107, 0.7676], ["O", 0.5779, 0.6681, 0.7742], ["O", 0.3298, 0.6677, 0.962], ["O", 0.3089, 0.4336, 0.8622], ["O", 0.8488, 0.8576, 0.7536], ["O", 0.3309, 0.6652, 0.6221], ["Si", 0.47, 0.7365, 0.779], ["Mg", 0.2322, 0.7662, 0.8811], ["Si", 0.8371, 0.8696, 0.9511], ["Mg", 0.3379, 0.383, 0.654], ["Mg", 0.9369, 0.9576, 0.8829], ["O", 0.9973, 0.5099, 0.9652], ["O", 0.8216, 0.7541, 0.8709], ["O", 0.8458, 0.9358, 0.9183], ["Mg", 0.2583, 0.9961, 0.8265], ["Mg", 0.9418, 0.3021, 0.7951], ["O", 0.2216, 0.2382, 0.6828], ["N", 0.8382, 0.5187, 0.8147], ["O", 0.0862, 0.739, 0.7749], ["N", 0.6811, 0.6791, 0.671], ["O", 0.0408, 0.9192, 0.8186], ["O", 0.8155, 0.1782, 0.9649], ["Si", 0.7084, 0.3346, 0.8225], ["O", 0.0054, 0.5479, 0.7163], ["N", 0.0054, 0.329, 0.9051], ["Si", 0.5854, 0.395, 0.7401], ["N", 0.5255, 0.8491, 0.6743], ["Mg", 0.4334, 0.2451, 0.7878], ["O", 0.1141, 0.6521, 0.9169], ["Mg", 0.6808, 0.521, 0.6424], ["O", 0.172, 0.3406, 0.6239], ["O", 0.5451, 0.3011, 0.8244], ["O", 0.3467, 0.1773, 0.9658], ["Mg", 0.1809, 0.685, 0.8119], ["O", 0.0363, 0.3328, 0.6736], ["Mg", 0.3373, 0.8253, 0.647], ["O", 0.0063, 0.4995, 0.6223], ["Mg", 0.8366, 0.8481, 0.6475], ["O", 0.9919, 0.773, 0.6936], ["O", 0.3948, 0.5657, 0.676], ["Mg", 0.4528, 0.9129, 0.8146], ["Mg", 0.3082, 0.1729, 0.7113], ["O", 0.2836, 0.8421, 0.8412], ["Si", 0.6827, 0.714, 0.7458], ["O", 0.2307, 0.8043, 0.7193], ["O", 0.4864, 0.9995, 0.6223], ["N", 0.6747, 0.8385, 0.9637], ["Mg", 0.3018, 0.8266, 0.9372], ["O", 0.59, 0.4914, 0.8662], ["Si", 0.7018, 0.6122, 0.8884], ["Mg", 0.9494, 0.4941, 0.8981], ["Mg", 0.8664, 0.5326, 0.7709], ["Mg", 0.005, 0.6808, 0.9471], ["O", 0.6388, 0.3319, 0.766], ["O", 0.7732, 0.1367, 0.7402], ["Mg", 0.9084, 0.1527, 0.9339], ["N", 0.4924, 0.4813, 0.6237], ["N", 0.3858, 0.0345, 0.7895], ["Mg", 0.0716, 0.1215, 0.8217], ["Mg", 0.9151, 0.2535, 0.8648], ["O", 0.1588, 0.6805, 0.6688], ["Mg", 0.4093, 0.34, 0.8446], ["Mg", 0.1486, 0.6232, 0.7501], ["Mg", 0.463, 0.1651, 0.6367], ["O", 0.3052, 0.1338, 0.8596], ["O", 0.6719, 0.8445, 0.6211], ["Mg", 0.8272, 0.3321, 0.6493], ["O", 0.1949, 0.1497, 0.9074], ["Mg", 0.0248, 0.8884, 0.7764], ["Si", 0.941, 0.4889, 0.8403], ["Mg", 0.6638, 0.5237, 0.9447], ["Mg", 0.5069, 0.1714, 0.9461], ["Mg", 0.1527, 0.2843, 0.8855], ["Mg", 0.5087, 0.6687, 0.6384], ["Mg", 0.2776, 0.9349, 0.7535], ["O", 0.7679, 0.5223, 0.9066], ["N", 0.8245, 0.1687, 0.6246], ["O", 0.2715, 0.9435, 0.9033], ["N", 0.6157, 0.7838, 0.7214], ["Mg", 0.1799, 0.1654, 0.9487], ["N", 0.7876, 0.3415, 0.857], ["Si", 0.311, 0.1042, 0.894], ["O", 0.17, 0.839, 0.9654], ["N", 0.7116, 0.5744, 0.738], ["Mg", 0.7341, 0.0166, 0.704], ["O", 0.9836, 0.1428, 0.7865], ["Mg", 0.5146, 0.7455, 0.9364], ["O", 0.3617, 0.7155, 0.7521], ["O", 0.4177, 0.1332, 0.6774], ["Mg", 0.4337, 0.6067, 0.883], ["O", 0.477, 0.2145, 0.9061], ["O", 0.1666, 0.3378, 0.9629], ["O", 0.9924, 0.0009, 0.6225], ["Si", 0.0937, 0.6998, 0.6992], ["O", 0.654, 0.3521, 0.9637], ["O", 0.4778, 0.9909, 0.9624], ["O", 0.9949, 0.1266, 0.8592], ["O", 0.1724, 0.8288, 0.6222], ["Mg", 0.433, 0.8337, 0.7167], ["O", 0.9901, 0.4421, 0.7658], ["Mg", 0.163, 0.5097, 0.6499], ["Mg", 0.2601, 0.4724, 0.8235], ["O", 0.1539, 0.0332, 0.7416], ["Mg", 0.7869, 0.5932, 0.6961], ["N", 0.9895, 0.0151, 0.9643], ["O", 0.685, 0.1638, 0.6793], ["O", 0.6538, 0.3251, 0.6223], ["O", 0.5949, 0.6306, 0.9116], ["O", 0.3972, 0.7432, 0.9031], ["Mg", 0.9968, 0.6618, 0.6425], ["Mg", 0.6337, 0.3412, 0.8817], ["Mg", 0.6026, 0.1195, 0.767], ["Si", 0.5558, 0.1634, 0.6978], ["Si", 0.0674, 0.2235, 0.6942], ["O", 0.4889, 0.0516, 0.7251], ["N", 0.9294, 0.0504, 0.6862], ["O", 0.8461, 0.6867, 0.6211], ["O", 0.0884, 0.277, 0.7274], ["N", 0.3687, 0.6786, 0.8085], ["N", 0.8374, 0.705, 0.9607], ["Mg", 0.9132, 0.7245, 0.8366], ["O", 0.8292, 0.5042, 0.6645], ["O", 0.0129, 0.6327, 0.8609], ["Mg", 0.1663, 0.2253, 0.7615], ["Mg", 0.9755, 0.9279, 0.7146], ["Mg", 0.1304, 0.4843, 0.9397], ["O", 0.7317, 0.2158, 0.8043], ["O", 0.2732, 0.2855, 0.8062], ["O", 0.5904, 0.9169, 0.7824]]}, "structure_after_r2scan": {"lattice_angstrom": [[9.228, 5.328, 0.0], [-9.228, 5.328, 0.0], [0.0, 0.0, 46.7]], "sites_fractional": [["Si", 0.0016, 0.495, 0.5874], ["Si", 0.1651, 0.8288, 0.5884], ["Si", 0.9978, 0.9951, 0.5876], ["Si", 0.1701, 0.336, 0.5883], ["Si", 0.3322, 0.6638, 0.5873], ["Si", 0.3335, 0.1655, 0.579], ["Si", 0.4973, 0.4922, 0.5884], ["Si", 0.6709, 0.8334, 0.5862], ["Si", 0.5014, 0.9973, 0.5869], ["Si", 0.6663, 0.328, 0.5869], ["Si", 0.8365, 0.6682, 0.5864], ["Si", 0.8326, 0.1635, 0.5893], ["C", 0.1666, 0.6645, 0.5737], ["C", 0.3328, 0.9967, 0.5741], ["C", 0.1659, 0.1659, 0.5742], ["C", 0.3342, 0.4988, 0.5737], ["C", 0.5001, 0.8312, 0.5738], ["C", 0.5018, 0.3306, 0.5725], ["C", 0.6661, 0.663, 0.5737], ["C", 0.8352, 0.9994, 0.5731], ["C", 0.6661, 0.1633, 0.5735], ["C", 0.8336, 0.4973, 0.5743], ["C", 0.003, 0.8332, 0.5733], ["C", 0.0013, 0.3299, 0.574], ["Si", 0.166, 0.6656, 0.5334], ["Si", 0.3332, 0.9989, 0.5323], ["Si", 0.1655, 0.1668, 0.5325], ["Si", 0.3332, 0.5003, 0.5334], ["Si", 0.5004, 0.8329, 0.5332], ["Si", 0.501, 0.3336, 0.532], ["Si", 0.6663, 0.6661, 0.5334], ["Si", 0.8335, 0.9998, 0.5333], ["Si", 0.6672, 0.1659, 0.5333], ["Si", 0.8336, 0.4992, 0.5334], ["Si", 0.0, 0.8329, 0.5331], ["Si", 0.0003, 0.3329, 0.5336], ["C", 0.1667, 0.5, 0.5195], ["C", 0.3333, 0.8333, 0.5195], ["C", 0.1667, 1.0, 0.5195], ["C", 0.3333, 0.3333, 0.5195], ["C", 0.5, 0.6667, 0.5195], ["C", 0.5, 0.1667, 0.5195], ["C", 0.6667, 0.5, 0.5195], ["C", 0.8333, 0.8333, 0.5195], ["C", 0.6667, 1.0, 0.5195], ["C", 0.8333, 0.3333, 0.5195], ["C", 0.0, 0.6667, 0.5195], ["C", 0.0, 0.1667, 0.5195], ["Si", 0.1667, 0.5, 0.479], ["Si", 0.3333, 0.8333, 0.479], ["Si", 0.1667, 1.0, 0.479], ["Si", 0.3333, 0.3333, 0.479], ["Si", 0.5, 0.6667, 0.479], ["Si", 0.5, 0.1667, 0.479], ["Si", 0.6667, 0.5, 0.479], ["Si", 0.8333, 0.8333, 0.479], ["Si", 0.6667, 1.0, 0.479], ["Si", 0.8333, 0.3333, 0.479], ["Si", 0.0, 0.6667, 0.479], ["Si", 0.0, 0.1667, 0.479], ["C", 0.1667, 0.6667, 0.4655], ["C", 0.3333, 0.0, 0.4655], ["C", 0.1667, 0.1667, 0.4655], ["C", 0.3333, 0.5, 0.4655], ["C", 0.5, 0.8333, 0.4655], ["C", 0.5, 0.3333, 0.4655], ["C", 0.6667, 0.6667, 0.4655], ["C", 0.8333, 0.0, 0.4655], ["C", 0.6667, 0.1667, 0.4655], ["C", 0.8333, 0.5, 0.4655], ["C", 0.0, 0.8333, 0.4655], ["C", 0.0, 0.3333, 0.4655], ["Si", 0.1667, 0.6667, 0.4251], ["Si", 0.3333, 0.0, 0.4251], ["Si", 0.1667, 0.1667, 0.4251], ["Si", 0.3333, 0.5, 0.4251], ["Si", 0.5, 0.8333, 0.4251], ["Si", 0.5, 0.3333, 0.4251], ["Si", 0.6667, 0.6667, 0.4251], ["Si", 0.8333, 0.0, 0.4251], ["Si", 0.6667, 0.1667, 0.4251], ["Si", 0.8333, 0.5, 0.4251], ["Si", 0.0, 0.8333, 0.4251], ["Si", 0.0, 0.3333, 0.4251], ["C", 1.0, 0.5, 0.4117], ["C", 0.1667, 0.8333, 0.4117], ["C", 0.0, 0.0, 0.4117], ["C", 0.1667, 0.3333, 0.4117], ["C", 0.3333, 0.6667, 0.4117], ["C", 0.3333, 0.1667, 0.4117], ["C", 0.5, 0.5, 0.4117], ["C", 0.6667, 0.8333, 0.4117], ["C", 0.5, 1.0, 0.4117], ["C", 0.6667, 0.3333, 0.4117], ["C", 0.8333, 0.6667, 0.4117], ["C", 0.8333, 0.1667, 0.4117], ["Si", 1.0, 0.5, 0.3712], ["Si", 0.1667, 0.8333, 0.3712], ["Si", 0.0, 0.0, 0.3712], ["Si", 0.1667, 0.3333, 0.3712], ["Si", 0.3333, 0.6667, 0.3712], ["Si", 0.3333, 0.1667, 0.3712], ["Si", 0.5, 0.5, 0.3712], ["Si", 0.6667, 0.8333, 0.3712], ["Si", 0.5, 1.0, 0.3712], ["Si", 0.6667, 0.3333, 0.3712], ["Si", 0.8333, 0.6667, 0.3712], ["Si", 0.8333, 0.1667, 0.3712], ["C", 0.1667, 0.6667, 0.3576], ["C", 0.3333, 0.0, 0.3576], ["C", 0.1667, 0.1667, 0.3576], ["C", 0.3333, 0.5, 0.3576], ["C", 0.5, 0.8333, 0.3576], ["C", 0.5, 0.3333, 0.3576], ["C", 0.6667, 0.6667, 0.3576], ["C", 0.8333, 0.0, 0.3576], ["C", 0.6667, 0.1667, 0.3576], ["C", 0.8333, 0.5, 0.3576], ["C", 0.0, 0.8333, 0.3576], ["C", 0.0, 0.3333, 0.3576], ["H", 0.1667, 0.6667, 0.3347], ["H", 0.3333, 0.0, 0.3347], ["H", 0.1667, 0.1667, 0.3347], ["H", 0.3333, 0.5, 0.3347], ["H", 0.5, 0.8333, 0.3347], ["H", 0.5, 0.3333, 0.3347], ["H", 0.6667, 0.6667, 0.3347], ["H", 0.8333, 0.0, 0.3347], ["H", 0.6667, 0.1667, 0.3347], ["H", 0.8333, 0.5, 0.3347], ["H", 0.0, 0.8333, 0.3347], ["H", 0.0, 0.3333, 0.3347], ["Si", 0.9997, 0.4999, 0.9997], ["Si", 0.1671, 0.8366, 0.0002], ["Si", 0.9968, 0.0043, 0.0003], ["Si", 0.1646, 0.3324, 0.9987], ["Si", 0.3337, 0.6699, 0.998], ["Si", 0.3336, 0.1669, 0.0009], ["Si", 0.5, 0.5023, 0.0082], ["Si", 0.6655, 0.8373, 0.999], ["Si", 0.4966, 0.9987, 0.9983], ["Si", 0.6681, 0.339, 0.9994], ["Si", 0.8375, 0.6752, 0.9984], ["Si", 0.8283, 0.1681, 0.9985], ["C", 0.1677, 0.6678, 0.0131], ["C", 0.3337, 0.0014, 0.0138], ["C", 0.1676, 0.1694, 0.0132], ["C", 0.3315, 0.5019, 0.0125], ["C", 0.4983, 0.834, 0.0125], ["C", 0.5001, 0.3351, 0.0142], ["C", 0.668, 0.6694, 0.0135], ["C", 0.83, 0.0025, 0.014], ["C", 0.6622, 0.1689, 0.0125], ["C", 0.8339, 0.5049, 0.0124], ["C", 0.0005, 0.8373, 0.0136], ["C", 0.9997, 0.3336, 0.0129], ["Si", 0.1674, 0.6672, 0.0534], ["Si", 0.3331, 0.9997, 0.0538], ["Si", 0.1658, 0.1664, 0.0537], ["Si", 0.3319, 0.5003, 0.0544], ["Si", 0.4996, 0.8342, 0.0532], ["Si", 0.5002, 0.3328, 0.0549], ["Si", 0.668, 0.6677, 0.0546], ["Si", 0.8323, 0.0008, 0.0536], ["Si", 0.6658, 0.1667, 0.0531], ["Si", 0.8339, 0.5011, 0.0533], ["Si", 0.0001, 0.8336, 0.0536], ["Si", 0.9996, 0.3325, 0.0533], ["C", 0.1667, 0.5, 0.0673], ["C", 0.3333, 0.8333, 0.0673], ["C", 0.1667, 1.0, 0.0673], ["C", 0.3333, 0.3333, 0.0673], ["C", 0.5, 0.6667, 0.0673], ["C", 0.5, 0.1667, 0.0673], ["C", 0.6667, 0.5, 0.0673], ["C", 0.8333, 0.8333, 0.0673], ["C", 0.6667, 1.0, 0.0673], ["C", 0.8333, 0.3333, 0.0673], ["C", 0.0, 0.6667, 0.0673], ["C", 0.0, 0.1667, 0.0673], ["Si", 0.1667, 0.5, 0.1078], ["Si", 0.3333, 0.8333, 0.1078], ["Si", 0.1667, 1.0, 0.1078], ["Si", 0.3333, 0.3333, 0.1078], ["Si", 0.5, 0.6667, 0.1078], ["Si", 0.5, 0.1667, 0.1078], ["Si", 0.6667, 0.5, 0.1078], ["Si", 0.8333, 0.8333, 0.1078], ["Si", 0.6667, 1.0, 0.1078], ["Si", 0.8333, 0.3333, 0.1078], ["Si", 0.0, 0.6667, 0.1078], ["Si", 0.0, 0.1667, 0.1078], ["C", 0.1667, 0.6667, 0.1213], ["C", 0.3333, 0.0, 0.1213], ["C", 0.1667, 0.1667, 0.1213], ["C", 0.3333, 0.5, 0.1213], ["C", 0.5, 0.8333, 0.1213], ["C", 0.5, 0.3333, 0.1213], ["C", 0.6667, 0.6667, 0.1213], ["C", 0.8333, 0.0, 0.1213], ["C", 0.6667, 0.1667, 0.1213], ["C", 0.8333, 0.5, 0.1213], ["C", 0.0, 0.8333, 0.1213], ["C", 0.0, 0.3333, 0.1213], ["Si", 0.1667, 0.6667, 0.1618], ["Si", 0.3333, 0.0, 0.1618], ["Si", 0.1667, 0.1667, 0.1618], ["Si", 0.3333, 0.5, 0.1618], ["Si", 0.5, 0.8333, 0.1618], ["Si", 0.5, 0.3333, 0.1618], ["Si", 0.6667, 0.6667, 0.1618], ["Si", 0.8333, 0.0, 0.1618], ["Si", 0.6667, 0.1667, 0.1618], ["Si", 0.8333, 0.5, 0.1618], ["Si", 0.0, 0.8333, 0.1618], ["Si", 0.0, 0.3333, 0.1618], ["C", 1.0, 0.5, 0.1751], ["C", 0.1667, 0.8333, 0.1751], ["C", 0.0, 0.0, 0.1751], ["C", 0.1667, 0.3333, 0.1751], ["C", 0.3333, 0.6667, 0.1751], ["C", 0.3333, 0.1667, 0.1751], ["C", 0.5, 0.5, 0.1751], ["C", 0.6667, 0.8333, 0.1751], ["C", 0.5, 1.0, 0.1751], ["C", 0.6667, 0.3333, 0.1751], ["C", 0.8333, 0.6667, 0.1751], ["C", 0.8333, 0.1667, 0.1751], ["Si", 1.0, 0.5, 0.2157], ["Si", 0.1667, 0.8333, 0.2157], ["Si", 0.0, 0.0, 0.2157], ["Si", 0.1667, 0.3333, 0.2157], ["Si", 0.3333, 0.6667, 0.2157], ["Si", 0.3333, 0.1667, 0.2157], ["Si", 0.5, 0.5, 0.2157], ["Si", 0.6667, 0.8333, 0.2157], ["Si", 0.5, 1.0, 0.2157], ["Si", 0.6667, 0.3333, 0.2157], ["Si", 0.8333, 0.6667, 0.2157], ["Si", 0.8333, 0.1667, 0.2157], ["C", 0.1667, 0.6667, 0.2292], ["C", 0.3333, 0.0, 0.2292], ["C", 0.1667, 0.1667, 0.2292], ["C", 0.3333, 0.5, 0.2292], ["C", 0.5, 0.8333, 0.2292], ["C", 0.5, 0.3333, 0.2292], ["C", 0.6667, 0.6667, 0.2292], ["C", 0.8333, 0.0, 0.2292], ["C", 0.6667, 0.1667, 0.2292], ["C", 0.8333, 0.5, 0.2292], ["C", 0.0, 0.8333, 0.2292], ["C", 0.0, 0.3333, 0.2292], ["H", 0.1667, 0.6667, 0.2521], ["H", 0.3333, 0.0, 0.2521], ["H", 0.1667, 0.1667, 0.2521], ["H", 0.3333, 0.5, 0.2521], ["H", 0.5, 0.8333, 0.2521], ["H", 0.5, 0.3333, 0.2521], ["H", 0.6667, 0.6667, 0.2521], ["H", 0.8333, 0.0, 0.2521], ["H", 0.6667, 0.1667, 0.2521], ["H", 0.8333, 0.5, 0.2521], ["H", 0.0, 0.8333, 0.2521], ["H", 0.0, 0.3333, 0.2521], ["Mg", 0.9448, 0.3097, 0.7303], ["Mg", 0.9968, 0.1606, 0.642], ["N", 0.0591, 0.4043, 0.8292], ["Si", 0.5663, 0.6964, 0.6882], ["O", 0.5544, 0.275, 0.7092], ["O", 0.4028, 0.2934, 0.7486], ["Mg", 0.6582, 0.9905, 0.6448], ["Mg", 0.8041, 0.9809, 0.7675], ["O", 0.5839, 0.6361, 0.7752], ["O", 0.3354, 0.6643, 0.9622], ["O", 0.3142, 0.405, 0.8626], ["O", 0.8523, 0.8237, 0.754], ["O", 0.3332, 0.6628, 0.6229], ["Si", 0.4773, 0.7051, 0.7812], ["Mg", 0.2569, 0.7518, 0.8821], ["Si", 0.8375, 0.8587, 0.9507], ["Mg", 0.3393, 0.3751, 0.6544], ["Mg", 0.9573, 0.9447, 0.8845], ["O", 0.0007, 0.5033, 0.9651], ["O", 0.8416, 0.7404, 0.8715], ["O", 0.8463, 0.9193, 0.9177], ["Mg", 0.2669, 0.9713, 0.8265], ["Mg", 0.9452, 0.2709, 0.7951], ["O", 0.2319, 0.2215, 0.6824], ["N", 0.8409, 0.49, 0.8143], ["O", 0.0991, 0.716, 0.7768], ["N", 0.6907, 0.6705, 0.6708], ["O", 0.05, 0.8947, 0.8188], ["O", 0.8151, 0.1734, 0.9648], ["Si", 0.7134, 0.3072, 0.8225], ["O", 0.0091, 0.5204, 0.7168], ["N", 0.0134, 0.3128, 0.9056], ["Si", 0.5761, 0.3632, 0.7402], ["N", 0.54, 0.8404, 0.6761], ["Mg", 0.4383, 0.2166, 0.7885], ["O", 0.1252, 0.6426, 0.917], ["Mg", 0.6839, 0.5159, 0.6422], ["O", 0.1742, 0.3354, 0.6238], ["O", 0.5507, 0.2758, 0.8253], ["O", 0.3474, 0.1758, 0.966], ["Mg", 0.195, 0.6636, 0.814], ["O", 0.0466, 0.3175, 0.6742], ["Mg", 0.3349, 0.8255, 0.6486], ["O", 0.0066, 0.4926, 0.6226], ["Mg", 0.8434, 0.8425, 0.6475], ["O", 0.9984, 0.7519, 0.6967], ["O", 0.4021, 0.5546, 0.677], ["Mg", 0.4659, 0.8923, 0.8149], ["Mg", 0.3116, 0.1537, 0.7121], ["O", 0.2992, 0.8242, 0.8424], ["Si", 0.6843, 0.6827, 0.7462], ["O", 0.236, 0.7725, 0.7212], ["O", 0.4899, 0.9915, 0.6226], ["N", 0.6743, 0.8269, 0.9633], ["Mg", 0.3083, 0.8231, 0.9398], ["O", 0.5998, 0.4833, 0.8654], ["Si", 0.7169, 0.5985, 0.8877], ["Mg", 0.9649, 0.4815, 0.8968], ["Mg", 0.8601, 0.4922, 0.7702], ["Mg", 0.0118, 0.6729, 0.9464], ["O", 0.6412, 0.3014, 0.7643], ["O", 0.782, 0.1096, 0.74], ["Mg", 0.9058, 0.138, 0.9344], ["N", 0.4924, 0.4735, 0.6239], ["N", 0.3957, 0.009, 0.79], ["Mg", 0.0754, 0.0936, 0.8219], ["Mg", 0.9227, 0.2318, 0.8649], ["O", 0.1603, 0.6657, 0.6693], ["Mg", 0.4115, 0.3129, 0.8441], ["Mg", 0.152, 0.5946, 0.7516], ["Mg", 0.517, 0.1578, 0.6445], ["O", 0.3121, 0.1087, 0.86], ["O", 0.6739, 0.8358, 0.6214], ["Mg", 0.8337, 0.3278, 0.6487], ["O", 0.1922, 0.1183, 0.9072], ["Mg", 0.0292, 0.8588, 0.7768], ["Si", 0.9468, 0.4622, 0.8392], ["Mg", 0.6869, 0.5154, 0.942], ["Mg", 0.5067, 0.1673, 0.9467], ["Mg", 0.158, 0.2641, 0.8857], ["Mg", 0.5094, 0.6628, 0.6389], ["Mg", 0.2807, 0.9049, 0.7551], ["O", 0.782, 0.5058, 0.9052], ["N", 0.8255, 0.1614, 0.6251], ["O", 0.2951, 0.9316, 0.9046], ["N", 0.6191, 0.7576, 0.7226], ["Mg", 0.1784, 0.1552, 0.9484], ["N", 0.7932, 0.3172, 0.857], ["Si", 0.3193, 0.086, 0.8942], ["O", 0.1692, 0.8337, 0.9655], ["N", 0.705, 0.5398, 0.7366], ["Mg", 0.7369, 0.9826, 0.7052], ["O", 0.9887, 0.1134, 0.7865], ["Mg", 0.5187, 0.7266, 0.9348], ["O", 0.3645, 0.6791, 0.7548], ["O", 0.3912, 0.0619, 0.6783], ["Mg", 0.4521, 0.584, 0.8796], ["O", 0.4821, 0.2087, 0.9062], ["O", 0.1735, 0.3332, 0.9635], ["O", 0.9966, 0.9973, 0.6223], ["Si", 0.0978, 0.6752, 0.7008], ["O", 0.6503, 0.3491, 0.9645], ["O", 0.4792, 0.989, 0.9632], ["O", 0.0038, 0.1061, 0.8595], ["O", 0.1717, 0.8244, 0.623], ["Mg", 0.4364, 0.7989, 0.7192], ["O", 0.9916, 0.4117, 0.7663], ["Mg", 0.1651, 0.5, 0.6493], ["Mg", 0.2632, 0.4417, 0.8237], ["O", 0.1602, 0.0081, 0.7426], ["Mg", 0.7927, 0.5861, 0.6959], ["N", 0.9868, 0.0084, 0.964], ["O", 0.6647, 0.1552, 0.6752], ["O", 0.6543, 0.3214, 0.6221], ["O", 0.6109, 0.6119, 0.9122], ["O", 0.4095, 0.7142, 0.9005], ["Mg", 0.9996, 0.6545, 0.6434], ["Mg", 0.6391, 0.3249, 0.8801], ["Mg", 0.6081, 0.0905, 0.767], ["Si", 0.5359, 0.1164, 0.6985], ["Si", 0.076, 0.2036, 0.6939], ["O", 0.4997, 0.0153, 0.7265], ["N", 0.9362, 0.0311, 0.6863], ["O", 0.8498, 0.6803, 0.6214], ["O", 0.0985, 0.2524, 0.7274], ["N", 0.383, 0.6534, 0.8117], ["N", 0.8418, 0.697, 0.9607], ["Mg", 0.9238, 0.7005, 0.8364], ["O", 0.8295, 0.4928, 0.6648], ["O", 0.0246, 0.6088, 0.8591], ["Mg", 0.1765, 0.202, 0.7623], ["Mg", 0.9849, 0.9099, 0.7154], ["Mg", 0.1359, 0.4745, 0.94], ["O", 0.7339, 0.1871, 0.8044], ["O", 0.2774, 0.2569, 0.8074], ["O", 0.5989, 0.8866, 0.7832]]}, "definitions": "The barrier for holes is the channel's valence edge less the insulator's, and that for electrons is the insulator's conduction edge less the channel's. By our own rule, the glass's valence edge passes over one filled level for every 20 anions, which in oxides usually puts it 0.2 to 0.7 eV under the highest, and with nitrogen can put it further. Its conduction edge passes over up to as many empty levels that are spread over fewer than ten atoms.", "run_times": ["r²SCAN and HSE06 on the channel's crystal (8 atoms): 8 s on 16 vCPUs (Intel Xeon).", "melt, quench and vibrations of the glass with PET-MAD, 6 runs (134 atoms): 1,095 to 1,670 s each on 4 vCPUs (Intel Xeon).", "r²SCAN relaxation of the glass in the DFT code, 6 runs (134 atoms): 159 to 777 s each on 16 vCPUs (AMD EPYC, Intel Xeon).", "levels of the glass in the DFT code, once with HSE06 and twice with dielectric-dependent PBE0, 6 runs (134 atoms): 255 to 763 s each on 16 vCPUs (AMD EPYC, Intel Xeon).", "melt and quench of the insulator on the channel with PET-MAD, 10 runs (304 atoms): 1,289 to 2,109 s each on 16 vCPUs (AMD EPYC).", "r²SCAN relaxation of the stack in the DFT code, 10 runs (400 atoms): 158 to 415 s each on 16 vCPUs (AMD EPYC, Intel Xeon)."]}